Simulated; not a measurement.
{"step": "SiH4* + F* → SiH3* + HF*", "face": "NbSi₂(10-12)", "about": "Part of a network of reactions for the thermal atomic layer deposition of NbSi2 on itself. The slab was cut from the crystal at rev-vdW-DF2's lattice (a = 4.810, c = 6.607 Å), and is 7.6 Å thick, with its lowest 52% of atoms held and Si outermost. In rev-vdW-DF2 it had the lowest surface energy, by only 1 to 3%, of 24 endings of 6 low-index faces that aren't polar, each in its smallest cell, at chemical potentials midway between those of the film's equilibria with its two neighbouring solids. In rev-vdW-DF2's tests of this slab with Cl, CO and an adatom, a finer k-mesh than the energies' moved an energy of adsorption by up to 0.006 eV (0.5%), a wider cell (where the site was the same) by 0.01 eV (1.0%), and more held layers by 0.03 eV (2.5%), where the percentages are of those energies' mean size.", "method": "Plane-wave PAW DFT in our DFT code. rev-vdW-DF2 made the structures and vibrations, from starts that learned potentials proposed, and r²SCAN+rVV10, optB88-vdW and RPBE are single points on those structures. optB88-vdW is close kin to rev-vdW-DF2, so their agreement shows little, and RPBE has no dispersion, so it binds large fragments too weakly. A star marks what is adsorbed. Each fragment is alone in its cell on a clean face, where a film that grows is crowded and rough. Energies are electronic, with no zero-point energy unless they say so. The slab is Nb27Si60, with its lowest 45 atoms held, in a cell of 1.53 nm² by 22.5 Å, with a dipole correction. Its k-mesh is 2×2 shifted for structures and 3×3 shifted for energies, which are extrapolated from a Gaussian smearing of 0.2 eV. Each energy had a search for lower electronic states. rev-vdW-DF2's also tested for a magnet, and the other methods have spin only where it found one. Wavenumbers are with the slab held still, so by the reduced mass the stretch of a bond to one of its atoms is too low, by up to about half where that atom is much the lighter. Reactants and products are each at their lowest found, and apart, from runs that aren't among those timed here. For a metal complex that any cycle doses, a whole silane, H2, O2, O3 and N2O, that is only among the forms in which it lands from the gas. Atoms count as bonded within 1.22 times the sum of their covalent radii plus 0.1 Å, and hollows of different stacking aren't told apart.", "search": "The learned potential PET-MAD began 18 scans and 40 guesses with the bonds half made, and refined the lowest, which it also tried at 24 other places. Another learned potential climbed from 32 copies of the lowest tops. DFT tried 3 of the lowest paths, and a lower one may exist. Moves between sites and conformers are taken to be faster than the step. One calculator jumped between all these structures, which is the likely cause of any warning on its trajectory's energy.", "known_errors": ["Against 15 barriers of small molecules on Ru, Rh, Ir and NiAl, derived from measurements (three are those of functionals that match molecular beams, one of them RPBE), the mean absolute error was 0.41 eV (46% of the mean size) in rev-vdW-DF2, 0.50 (55%) in r²SCAN+rVV10, 0.35 (39%) in optB88-vdW and 0.16 (18%) in RPBE. On average rev-vdW-DF2 put the 7 from the gas 0.56 eV (77%) too low, the 5 splittings on the surface 0.29 eV (31%) too low and the 3 recombinations 0.28 eV (22%) too high. In rev-vdW-DF2, 29 differences between them of over 0.2 eV (0.87 on average) were 58% off, and 86% had the right sign. So rev-vdW-DF2 missed our pass mark (0.2 eV and 25%, with differences under 50% off and 85% right in sign). RPBE met it. Trends between faces are barely tested. No measured case had a halogen, a precursor or a large ligand, or was on Mo or a silicide.", "A random 162 steps were searched again on PET-MAD alone, about three times as hard and from another seed. In rev-vdW-DF2 its top was over 0.1 eV lower (about 14% of a typical barrier) in 24, and that much higher in 11. Only 10 of the lower ones were converged saddles that lead to the products, and those were at most 0.5 eV lower.", "As a test of the program alone, VASP made r²SCAN+rVV10 single points on the same structures for 1099 steps of smaller fragments without spin. Its barriers differed from our DFT code's by a mean 0.004 eV (0.6% of their mean size), and by at most 0.03."], "outcome": "The top is a saddle that was converged on DFT's forces, with a negative curvature along its mode. DFT relaxations from its two sides gave the structures before and after it. Those could stop at 0.05 eV/Å, so either may be a shelf and no true minimum.", "top_above_the_reactants_eV": {"rev-vdW-DF2": 1.56, "r²SCAN+rVV10": 1.75, "optB88-vdW": 1.65, "RPBE": 1.48, "range": "0.27 eV, 17% of their mean size (0.19 eV without RPBE)"}, "reaction_energy_eV": {"rev-vdW-DF2": 0.99, "r²SCAN+rVV10": 1.1, "optB88-vdW": 0.94, "RPBE": 0.71, "range": "0.39 eV, 42% of their mean size (0.16 eV without RPBE)", "signs": "agree"}, "rates": {"about": "By transition-state theory, at kT/h over the highest in free energy of the top and the two sides, with no tunnelling, diffusion or count of equivalent paths. Where two fragments meet, a constant is per site, and is to be multiplied by both coverages. The adsorbate's atoms vibrate harmonically on a rigid slab, with imaginary modes and those under 50 cm⁻¹ raised to that, which understates the entropy of what is loosely bound.", "°C": [200, 300, 400], "forward": {"rev-vdW-DF2_zero_point_change_to_the_top_eV": -0.1, "rev-vdW-DF2_prefactor_over_the_top_at_300_°C_per_s": "2.5e+13", "log10_rate_constant_per_s": {"rev-vdW-DF2": [-2.3, 0.5, 2.5], "r²SCAN+rVV10": [-4.3, -1.1, 1.1], "optB88-vdW": [-3.2, -0.3, 1.8], "RPBE": [-1.4, 1.2, 3.1], "range": [2.9, 2.3, 2.0], "range_without_RPBE": [2.0, 1.6, 1.4]}}, "backward": {"rev-vdW-DF2_zero_point_change_to_the_top_eV": -0.14, "rev-vdW-DF2_prefactor_over_the_top_at_300_°C_per_s": "3.5e+11", "log10_rate_constant_per_s": {"rev-vdW-DF2": [6.9, 7.7, 8.3], "r²SCAN+rVV10": [6.1, 7.0, 7.7], "optB88-vdW": [5.5, 6.5, 7.2], "RPBE": [4.8, 6.0, 6.8], "range": [2.1, 1.7, 1.5], "range_without_RPBE": [1.4, 1.2, 1.1]}}}, "in_rev-vdW-DF2": {"apart": {"SiH4*": "Si to 2 Nb and 1 Si; H to 1 Nb (×2)", "F*": "F to 1 Nb and 1 Si", "HF*": "no bond to the slab", "SiH3*": "Si to 1 Nb and 1 Si; H to 1 Nb"}, "along_the_path": {"before": {"eV_against_the_top_on_the_structures_mesh": -1.59, "parting_Si1–H3_Å": 1.75, "forming_H3–F6_Å": 2.46, "bonded": "Si to 2 Nb and 1 Si; H to 1 Nb (×2); F to 1 Si"}, "top": {"eV_against_the_top_on_the_structures_mesh": 0.0, "parting_Si1–H3_Å": 2.25, "forming_H3–F6_Å": 1.11, "bonded": "Si to 2 Nb and 1 Si; H to 1 Nb; F to 1 Si"}, "after": {"eV_against_the_top_on_the_structures_mesh": -0.47, "parting_Si1–H3_Å": 3.08, "forming_H3–F6_Å": 0.95, "bonded": "Si to 2 Nb and 1 Si; H to 1 Nb"}}, "at_the_top": {"bonds_to_the_slab_Å": {"Si1–Nb(s)": [2.68, 2.84], "Si1–Si(s)": [2.76], "H4–Nb(s)": [1.93], "F6–Si(s)": [1.98]}, "own_bonds_Å": {"Si1–H2": 1.51, "Si1–H4": 1.65, "Si1–H5": 1.51, "H3–F6": 1.11}, "bader_charge_e": -0.79, "bader_charges_e": {"Si1": 1.45, "H2": -0.64, "H3": 0.39, "H4": -0.59, "H5": -0.63, "F6": -0.77}, "work_function_eV": {"clean": 4.98, "with_it": 4.94}, "d_band_centre_of_the_bonded_atoms_when_clean_eV": 0.62, "largest_move_of_a_slab_atom_Å": 0.16, "wavenumbers_cm-1": "581i 86 124 162 189 248 367 427 471 628 640 680 917 1123 1247 1452 2013 2057", "structure_Å": "Si1 0.00 0.00 1.27; H2 -1.22 -0.58 1.95; H3 0.02 2.23 1.00; H4 0.83 -1.42 1.21; H5 0.81 0.53 2.43; F6 0.20 3.26 1.40; Nb(s) -0.12 1.15 -1.14; Nb(s) 1.24 -1.67 -0.66; Si(s) 2.32 0.72 -0.03; Si(s) 0.74 3.70 -0.46"}}, "run_times": ["a search for a fragment's poses with the learned potential PET-MAD (92 atoms): 183 s on 16 vCPUs (AMD EPYC).", "a search for a step's saddles with the learned potential PET-MAD (93 atoms): 2,067 s on 16 vCPUs (AMD EPYC).", "rev-vdW-DF2 search for a saddle and its ends in our DFT code, with the learned potential PET-MAD choosing the steps, 2 runs (93 atoms): 435 to 638 s each on 16 vCPUs (AMD EPYC).", "rev-vdW-DF2 relaxation of a slab in our DFT code (87 atoms): 33 s on 16 vCPUs (AMD EPYC).", "rev-vdW-DF2 single point on a slab in our DFT code, with a search for lower electronic states, 3 runs (87 to 93 atoms): 16 to 234 s each on 16 vCPUs (AMD EPYC).", "r²SCAN+rVV10 single point on a slab in our DFT code, with a search for lower electronic states, 2 runs (87 to 93 atoms): 126 to 140 s each on 16 vCPUs (AMD EPYC).", "optB88-vdW single point on a slab in our DFT code, with a search for lower electronic states, 2 runs (87 to 93 atoms): 36 to 38 s each on 16 vCPUs (AMD EPYC).", "RPBE single point on a slab in our DFT code, with a search for lower electronic states, 2 runs (87 to 93 atoms): 31 to 37 s each on 16 vCPUs (AMD EPYC).", "searches for saddles and their ends with a learned potential, and not DFT (93 atoms): 16 s on one shared H100.", "rev-vdW-DF2 force constants of an adsorbate by finite differences in our DFT code (93 atoms): 546 s on 16 vCPUs (AMD EPYC)."]}